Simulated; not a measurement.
{"formula": "MgCd7Te8", "space_group": "F-43m", "property": "point defect", "of": {"defect": "interstitial Te"}, "method": {"name": "r²SCAN+rVV10 supercell at one k-point, searched from several starting structures in PBEsol, corrected for its size, and set against HSE06's band edges", "program": "VASP 6.6.1, with our DFT code for the band edges and the permittivity, and pydefect 0.10.1 for the correction", "known_error": "This sort of defect wasn't checked systematically, but donors' levels deeper than 0.1 eV were 0.4 eV from measured ones on average, and anion vacancies' 0.6 eV; formation energies were 0.5 eV off for Schottky and Frenkel pairs, nearly all in halides, and a like calculation of neutral oxygen vacancies was 0.8 eV off."}, "notes": ["Charges from +2 to −2 were calculated, in a supercell of 64 atoms whose images lie 13.0 Å apart. There, at one mean-value k-point, away from Γ, VASP relaxed 16 defect structures with PBEsol, and then, with r²SCAN+rVV10, the best at each charge that the defect held. A relaxation stops, often at its first step in the second functional, once it is predicted to gain under 4 meV more in the first or 8 meV in the second, and that gain is counted. One that runs out of steps may have up to 50 meV left. The size correction (after Kumagai and Oba) uses a static permittivity of 9.9.", "The remaining notes are on the crystal's structure and ground state.", "The gap in r²SCAN+rVV10 is typically 20 to 30% too narrow, by our tests.", "With spin–orbit coupling a gap in r²SCAN+rVV10 is usually too narrow, so it needn't be nearer the real one than the gap without."], "caution": "Some of these results are doubtful; see the notes after them.", "structure": {"cell": {"a": 13.013}, "sites": [["Mg", "4a", 0, 0, 0], ["Cd", "4b", 0.5, 0.5, 0.5], ["Cd", "24g", 0.0007, 0.25, 0.25], ["Te", "16e", 0.1236, 0.1236, 0.1236], ["Te", "16e", 0.625, 0.625, 0.625]], "relaxed_in": "r²SCAN+rVV10", "starting_structure": "an ordered model of a disordered alloy, made by putting other elements into a structure from the Materials Project or the Crystallography Open Database and relaxing it with the learned potential PET-OMat"}, "values": {"host_band_gap_eV": 1.76, "stable_charges": [2, 1, 0], "transition_levels": [{"charges": "+2/+1", "above_valence_band_eV": 0.19, "below_conduction_band_eV": 1.56}, {"charges": "+1/0", "above_valence_band_eV": 0.39, "below_conduction_band_eV": 1.37}], "formation_energy_with_fermi_level_at_valence_band_top_eV": {"+2": 1.31, "+1": 1.5, "0": 1.89}, "formation_energy_with_fermi_level_in_mid_gap_eV": 1.89, "growth_for_these_energies": {"favours_the_defect": "most", "chemical_potentials_from_elements_at_0_K_eV": {"Te": -0.09}, "in_equilibrium_with": ["solid CdTe from the Materials Project", "solid MgTe₂ from the Materials Project"]}, "opposite_growth": {"chemical_potentials_from_elements_at_0_K_eV": {"Te": -1.03}, "in_equilibrium_with": ["elemental Cd", "solid MgTe from the Materials Project"], "adds_to_formation_energy_eV": 0.94}, "unpaired_electrons": {"+2": 0, "+1": 1, "0": 0}, "capture_of_a_carrier": {"charge_before": 1, "captures": "electron", "zero_phonon_line_eV": 1.37, "relaxation_energy_eV": 0.18, "mean_phonon_energy_meV": 20, "huang_rhys_factor": 9.2, "classical_barrier_to_nonradiative_capture_eV": 1.98, "emission_peak_if_radiative_eV": 1.19, "emission_width_at_300_K_eV": 0.23}}, "ground_state": {"method": "r²SCAN+rVV10", "program": "our DFT code", "energy_above_hull_meV_per_atom": 1, "magnetic_order": "none"}, "notes_on_the_results": {"notes": ["Aligned by the mean electrostatic potential, HSE06's valence-band top lies 0.23 eV below r²SCAN+rVV10's, and its conduction-band bottom 0.17 eV above r²SCAN+rVV10's, whose gap is 1.36 eV with the supercell's settings. These values leave out spin–orbit coupling, which narrows the ground state's gap by 0.26 eV. Unless it is said below, a deep level stays put while those edges move, so its depth changes by that edge's shift.", "At a charge of 0, it has 1 Mg at 2.64 Å, 1 Te at 2.81 Å and 2 Cd at 3.14 to 3.22 Å, and one Te atom has moved 1.4 Å away from it. At a charge of +1, with one unpaired electron and 67% of the atoms' spin on two Te, it has 1 Mg at 2.73 Å, 1 Te at 2.75 Å and 2 Cd at 3.19 to 3.33 Å, and one Te atom has moved 1.4 Å away from it. At a charge of +2, it has 3 Te at 2.91 Å and 3 Cd at 3.10 Å.", "These energies put the crystal 1 meV per atom above its competing phases of other formulas, which is within the functional's error, so it is taken as level with them, which narrows the chemical potentials' range or fixes them. From its element at 0 K, whatever else that would form, it costs 0.09 eV less.", "At a charge of +1 the defect can capture an electron from the conduction-band bottom, which frees 1.37 eV. The atoms then move, by 3.7 amu^½ Å in mass-weighted distance, and give 0.18 eV to phonons, so the emission peaks at 1.19 eV. Of that relaxation, 0.06 eV is the correction for the cell's size, mostly for the ions' polarisation beyond it. The motion and its forces are only those within the cell. By the forces that set off that motion, the phonons' mean energy is 20 meV, and so the Huang–Rhys factor is 9.2. That makes the band 0.14 eV wide at half its height in the cold, and 0.23 eV at 300 K. The two states' parabolas cross 2.0 eV up, which is the classical barrier to capture without light. Any error in HSE06's gap passes into these energies. Stiff modes rule the phonons' mean energy, so the Huang–Rhys factor is a lower bound. In our tests in GaN, this method's emission peaks were 0.15 to 0.9 eV too low.", "That near the valence-band top, and at so high a charge, (+2/+1) may not lie in the gap at all, given the error of the correction for the cell's size.", "With the Fermi level at the valence-band top, the formation energy is 4.80 eV at a charge of −1 and 6.60 eV at −2. By these runs those charges are never stable, and in a larger cell the defect may not keep them.", "The level (+2/+1) lies inside r²SCAN's own valence band, and would leave the gap if it moved with that edge to HSE06's. The charge +1 is stable by only 0.10 eV, which is within this method's error, so it may not be stable at all. Each charge's spin was chosen in PBEsol, at a k-point that splits degenerate levels, so a higher one may be the true one. Only its likeliest places were calculated, so a lower one may have been missed. Only the nearest neighbours are listed, so longer bonds may be left out.", "The remaining notes are on the crystal's structure and ground state.", "The ground state's band edges weren't searched for again with spin–orbit coupling, so its gap with that may be too wide."]}, "run_times": {"this_property": ["Our DFT code, r²SCAN single point, 2 runs (16 atoms): 9 s (16 k-points) and 15 s (4×4×4 k-mesh) on 4 vCPUs (AMD EPYC).", "Our DFT code, r²SCAN single point with band energies, 3 runs (16 atoms): from 10 s (16 k-points, bands at 2 k-points) to 31 s (16 k-points, bands at 22 k-points) on 4 vCPUs, summing to 62 s.", "Our DFT code, HSE06 single point (16 atoms, 3×3×3 k-mesh): 90 s on 16 vCPUs (AMD EPYC).", "Our DFT code, r²SCAN DFPT Γ-point phonons, permittivity and Born charges with their ground state (16 atoms, 4×4×4 k-mesh, 4×4×4 k-mesh for the density and further k-points of its own for the field's response): 2.1 min on 16 vCPUs (AMD EPYC).", "pydefect, finite-size charge corrections, 16 runs: 2 to 3 s each on 4 vCPUs, summing to 37 s.", "Its runs, timed or not, include those on the perfect crystal, and any on an element, but not those behind its hull of competing phases."]}}